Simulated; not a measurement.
{"formula": "Sr(OH)Br", "space_group": "C2/m", "property": "band gap under pressure", "method": {"name": "r²SCAN, from cells of slightly less and more volume with the shape and atoms relaxed, at 0 K", "program": "dft", "known_error": "In our tests of r²SCAN on nine mostly stiff crystals without moments, the gap's dE/d ln V was on average 1.0 eV from the measured one and its dE/dP 7 meV per GPa, though a soft crystal's error per GPa can be many times that."}, "notes": ["The remaining notes are on the crystal's structure and ground state.", "The gap in r²SCAN is typically 20 to 30% too narrow, by our tests."], "values": {"gap_slope_with_pressure_meV_per_GPa": 105, "gap_slope_with_log_volume_eV": -2.91, "least_direct_gap_slope_with_log_volume_eV": -3.02, "hydrostatic_bulk_modulus_GPa": 27.8}, "structure": {"cell": {"a": 11.072, "b": 4.3, "c": 7.292, "beta": 106.85}, "sites": [["Sr", "4i", 0.1999, 0, 0.2733], ["O", "4i", 0.3503, 0, 0.5986], ["H", "4i", 0.4402, 0, 0.618], ["Br", "4i", 0.1072, 0, 0.8191]], "relaxed_in": "r²SCAN", "starting_structure": "a calculated one from the Materials Project"}, "ground_state": {"method": "r²SCAN", "program": "dft", "energy_above_hull_meV_per_atom": 0, "band_gap_eV": 5.05, "magnetic_order": "none"}, "notes_on_the_results": {"notes": ["With 2% less and more volume (steps of 0.02 in ln V), and the shape and atoms relaxed, the pressure changes by +0.58 and −0.53 GPa, which is a bulk modulus of 27.8 GPa. Each 1% of volume changes a by 0.46%, b by 0.22% and c by 0.39%, and the angles too.", "The r²SCAN gap changes by +59 meV when squeezed and by −57 meV when stretched, so dE/d ln V is −2.91 eV and dE/dP is 104.5 meV per GPa.", "The least direct gap changes by +61 meV when squeezed and by −59 meV when stretched, so its dE/d ln V is −3.02 eV and its dE/dP is 108.5 meV per GPa."]}, "run_times": {"this_property": ["r²SCAN relaxation in a fixed cell, 7 runs (8 atoms, 240 k-points): from 7 s (1 step) to 12 s (6 steps) on 16 vCPUs (AMD EPYC), summing to 67 s.", "r²SCAN single point with band energies, 3 runs (8 atoms): from 8 s (72 k-points, bands at 52 k-points) to 11 s (72 k-points, bands at 59 k-points) on 4 vCPUs (AMD EPYC), summing to 29 s.", "Together these used 20 vCPU-minutes."]}}